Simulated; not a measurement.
{"title": "A matched pair for the selective deposition of Ru: Ru(chd)(CO)₃, with no inhibitor, on TiN(100) and on Si₃N₄", "precursor": "Ru(chd)(CO)₃ [tricarbonyl(1,3-cyclohexadiene)ruthenium]", "co-reactant": "H₂ [hydrogen]", "series": ["Selective deposition: each precursor, with no inhibitor, on two surfaces. The first is bare TiN(100), and the second is amorphous Si₃N₄ with 4.3 NH₂ and 4.3 NH per nm²"], "method": "Plane-wave PAW DFT, on periodic slabs. Learned potentials quenched any glass and proposed the poses and paths, and r²SCAN+rVV10 refined the lowest, so it gives the structures, bond lengths and charges. The other functionals' energies are single points on those structures, with hybrids only where the slab has a gap. A lower pose or path may exist, and only a few sorts of first reaction were searched.", "known_errors": "Such calculations failed our test of whether they predict a measured selectivity. A kinetic rule, which we fixed beforehand, turned their energies into a call of growth on one surface, on the other, or with no selectivity. It was right for 22 of 50 published cases (44%), where always saying “no selectivity” is right for 25. Of the 25 selective cases it got 6 and had 3 backwards, and it called 9 of the other 25 selective. Where all the functionals agreed it was right for 19 of 38. On 24 further cases it got 11, as does that same guess. This tests the slabs, the energies and that rule together, and says nothing of any one energy's accuracy. The simpler comparisons of rates that are given here weren't tested themselves, and neither they nor the methods' agreement should be read as a forecast of whether or where a film grows. Each surface is one small, ideal patch, which is taken to stay as it is. A rate is that of the most reactive site that was found, however scarce, so a face with few such sites can seem as reactive as one with many. Steps, grain boundaries, dirt, later reactions, the precursor's decomposition in the gas and the growth of nuclei are left out, so a ratio of first steps' rates isn't a film's selectivity. This method's transition states missed our check against measurements: r²SCAN+rVV10 put 18 of 19, mostly of small molecules on silicon and metals, lower against the gas than experiments do, and was off by 0.38 eV on average (76% of their mean size, or 3.7 decades in a rate at 250 °C), and rev-vdW-DF2 by 0.30 eV (59%). A second check judged r²SCAN+rVV10's mean errors by pass marks that we fixed beforehand. Its measurements are mostly of small molecules, and its desorptions mostly of weakly bound ones, near 200 K. The 55 free-energy barriers to desorption from metals were 22% off, mostly too high, which passes, but is no better than guessing one value for all (rev-vdW-DF2 was 30% off, mostly too low, and misses). Without Au and Ag r²SCAN+rVV10's error is 32%, which would miss. The 31 on bare oxides and graphite were 18% off, which passes (rev-vdW-DF2 was 29% off, and misses). The 20 prefactors of desorption were 1.5 decades off, mostly too high, which only just passes, but is no better than guessing one value for all. The 16 free-energy barriers to a first reaction on metals were 26% off, mostly too low, which misses (rev-vdW-DF2 was 26% off, mostly too low, and misses). The 14 free-energy barriers to a layer's decomposition on metals were 51% off, mostly too high, which misses, and is no better than guessing one value for all (rev-vdW-DF2 was 50% off, and misses). The worst was four times too high, in a perfect layer that left its fragments no free site, and 3 more layers gave no value. The 10 chances that a precursor reacts at a collision were 4.2 decades off, too high in 8, which misses, and is no better than guessing one value for all (rev-vdW-DF2 was 4.0 decades off, too high in 8, and misses). About half of those references are our estimates from the dose that saturates a face, whereas the calculation is for its best site. The 12 chances that H₂ or CH₄ reacts at a collision with a metal were 1.6 decades off, too high in 12, which passes (rev-vdW-DF2 was 1.0 decades off, too high in 10, and passes). The 43 full layers' densities were 27% off, which misses. On metals the outcome was right for 42 of 43 molecules that react on heating, and 18 of 27 that leave whole, which misses. Another 5 of its slowest cases hadn't ended. No rate was checked for a precursor of Mo, Ru or Hf, on a native oxide, or for any precursor on a layer. The Si₃N₄ slab isn't in its lowest form. The values here count from the slab as it was prepared, unless they say otherwise.", "definitions": "Energies are electronic ones, in eV, with no zero-point term. A binding energy, a top and a reaction energy count from the surface and the molecule apart, and are negative where they lie lower. A reaction's top is its highest saddle, or what stands in for one, and its products may lie higher still. Its barrier is that top above the whole molecule's bound state, as it's given. No barrier was searched between that state and the gas or a path's start, so the desorption barrier is taken as the binding's size. A reaction's values are those of the site where its path was followed, and its product may lie lower at another. A table of the fastest reaction's rates takes each method's own fastest at each temperature. A star marks what is bound to the surface, and ·H a molecule or ligand that has taken up a hydrogen.", "rates": {"about": "Rates are by transition-state theory, from each named method's energies on r²SCAN+rVV10's structures, with a value for each temperature. The spread is the range of the methods' logarithms. rev-vdW-DF2 and optB88-vdW are close kin, so their agreement shows little. Gases are ideal, with their translation, rigid rotation, symmetry number and spin. Calculated vibrations are r²SCAN+rVV10's harmonic ones, of the whole molecule and of the surface's light atoms that it engages. A small imaginary one counts as real, and any under 50 cm⁻¹ is raised to that. Estimated vibrations come from a rule of ours, which turns a gas's rigid motions into soft vibrations and is fitted to calculated ones, so their prefactors are only typical ones. On 919 calculated states, most of them outside that fit, it misses the free energy's thermal part by 12% on average (about 13-fold in a rate at 280 °C), and by far more with bulky ligands, so it's shifted to match a like calculated state where there is one. Every site is taken to cover 0.2 nm², to match the calculated one, to ignore its neighbours and to trap each molecule that strikes it while it's empty. Desorption follows from that by detailed balance. “At once” marks a constant over kT/h, about 10¹³ s⁻¹, where this theory fails and no spread is given. A reaction's rate is how fast an unreacted site is converted for good, if that were its only reaction. A product can fall back until its by-product leaves, or until a further step uses it up, which is assumed to take a second. Only the time that a site spends unreacted is counted, so a rate can exceed that step's. An H atom that splits off an arriving molecule on a metal is assumed not to return. The rate includes the wait for a molecule, so it can't exceed the collisions, and methods that all reach that limit may still differ on the barrier. Tunnelling, other conformers and a weakly bound molecule's free gliding are left out, so the spread isn't the whole error. These are single steps on an ideal face, and not rates of growth.", "celsius": [150, 250, 350], "pressures_Pa": {"precursor": 10, "co-reactant": 100}}, "surfaces": {"TiN(100)": {"is": "bare TiN(100)", "work_function_eV": {"r²SCAN+rVV10": 2.79}}, "Si₃N₄": {"is": "amorphous Si₃N₄ with 4.3 NH₂ and 4.3 NH per nm²", "note": "This is one patch of 1.2 nm² of one glass, whose sites differ from each other and from other patches'. Its top has tetrahedra that share an edge, which may be unusually reactive.", "slab's_band_edges_from_the_vacuum_eV": {"r²SCAN+rVV10": {"highest_filled": -4.53, "lowest_empty": -0.76}, "HSE06-D3(BJ)": {"highest_filled": -5.15, "lowest_empty": -0.75}}}}, "precursor_on_the_clean_surfaces": {"Si₃N₄": {"cell": "1.16 nm², 105 atoms before the gas, 1×1 k-points and 540 eV", "whole_molecule": {"held_by": "no bond or hydrogen bond, going by distances", "shortest_distances_Å": {"its H to the face's Si": 2.97}, "bader_charge_of_the_bound_molecule_e": -0.03, "binding_energy_eV": {"r²SCAN+rVV10": -0.8, "rev-vdW-DF2": -0.69, "optB88-vdW": -0.92, "HSE06-D3(BJ)": -0.9, "ωB97M-V": -0.86, "spread": "0.23 eV (29%)"}, "vibrations": "calculated", "desorption": {"log10_prefactor_per_second_at_250_C": 17.8, "log10_rate_constant_per_second": {"r²SCAN+rVV10": [9.5, 11.1, 12.2], "rev-vdW-DF2": [10.8, 12.2, 13.0], "optB88-vdW": [8.1, 10.0, 11.2], "HSE06-D3(BJ)": [8.3, 10.1, 11.3], "ωB97M-V": [8.7, 10.5, 11.6], "spread": [2.7, 2.2, 1.8]}}}, "fastest_reaction_by_r²SCAN+rVV10_at_250_C": {"equation": "Ru(chd)(CO)₃ → Ru(chd)(CO)₂* + CO", "sort": "loss of its CO to the gas", "lengths_at_its_top_Å": {"Ru–C, parting": 2.69, "Ru–N, forming": 2.78}, "barrier_eV": {"r²SCAN+rVV10": 1.63, "rev-vdW-DF2": 1.58, "optB88-vdW": 1.55, "HSE06-D3(BJ)": 1.7, "ωB97M-V": 1.62, "spread": "0.15 eV (9%)"}, "reaction_energy_with_the_by_product_in_the_gas_eV": {"r²SCAN+rVV10": 0.45, "rev-vdW-DF2": 0.5, "optB88-vdW": 0.3, "HSE06-D3(BJ)": 0.29, "ωB97M-V": 0.18, "spread": "0.32 eV (71%)"}, "desorption_barrier_of_the_by_product_eV": {"r²SCAN+rVV10": 0.2, "rev-vdW-DF2": 0.19, "optB88-vdW": 0.23, "HSE06-D3(BJ)": 0.21, "ωB97M-V": 0.19, "spread": "0.04 eV (20%)"}, "vibrations": "calculated", "log10_prefactor_per_second_at_250_C": 13.2}, "other_reactions": [{"equation": "Ru(chd)(CO)₃ → RuC₉H₈O₃(NH₂)*, with what it took from the face in brackets"}, {"equation": "N–H* + Ru(chd)(CO)₃ → N–Ru(CO)₃(chd·H)*", "notes_on_the_results": {"doubts": ["At 250 °C its product mostly falls back.", "A path with a saddle 1.22 eV lower was passed over, for its poorer product or its other stages."]}}]}}, "co_reactant_on_the_clean_surface": {"TiN(100)": {"cell": "1.16 nm², 104 atoms before the gas, 3×3 k-points and 510 eV", "whole_molecule": {"held_by": "no bond or hydrogen bond, going by distances", "shortest_distances_Å": {"its H to the face's Ti": 2.24}, "bader_charge_of_the_bound_molecule_e": -0.02, "binding_energy_eV": {"r²SCAN+rVV10": -0.18, "rev-vdW-DF2": -0.12, "optB88-vdW": -0.13, "spread": "0.06 eV (33%)"}, "vibrations": "calculated", "desorption": {"log10_rate_constant_per_second": {"r²SCAN+rVV10": ["at once", "at once", "at once"], "rev-vdW-DF2": ["at once", "at once", "at once"], "optB88-vdW": ["at once", "at once", "at once"]}}}, "fastest_reaction_by_r²SCAN+rVV10_at_250_C": {"equation": "H₂ → H* + H*, on the face's metal atoms", "doubts": ["Some of these results are doubtful; see the notes after them."], "sort": "scission of its H–H bond on the face's metal atoms", "lengths_at_its_top_Å": {"H–H, parting": 1.4}, "bader_charge_of_the_gas's_atoms_at_its_end_e": -1.01, "barrier_eV": {"r²SCAN+rVV10": 1.18, "rev-vdW-DF2": 1.27, "optB88-vdW": 1.26, "spread": "0.09 eV (8%)"}, "top_eV": {"r²SCAN+rVV10": 1.01, "rev-vdW-DF2": 1.16, "optB88-vdW": 1.13, "spread": "0.15 eV (15%)"}, "reaction_energy_eV": {"r²SCAN+rVV10": 0.34, "rev-vdW-DF2": 0.64, "optB88-vdW": 0.52, "spread": "0.30 eV (88%)"}, "vibrations": "calculated", "log10_prefactor_per_second_at_250_C": 12.2, "notes_on_the_results": {"doubts": ["By r²SCAN+rVV10 at 250 °C its H could return within a second, so its rate holds only if that H is carried off."]}}, "log10_rate_of_the_fastest_reaction_per_site_per_second": {"r²SCAN+rVV10": [-7.3, -5.1, -3.6], "rev-vdW-DF2": [-9.1, -6.6, -4.8], "optB88-vdW": [-8.8, -6.3, -4.6], "spread": [1.8, 1.5, 1.2]}, "other_reactions": [{"equation": "H₂ → H* + H*, with one H going to the face's N", "r²SCAN+rVV10": {"top_eV": 0.68, "reaction_energy_eV": 0.59}, "notes_on_the_results": {"doubts": ["At 250 °C its product mostly falls back."]}}]}}, "comparison": {"about": "These are calculated steps on ideal slabs, and no forecast of whether or where a film grows, even where the methods agree. A rule that we built on such steps called 22 of 50 published cases of selective deposition rightly (44%), where always saying “no selectivity” gets 25. What follows comes from the same states as the rates above. The precursor's uptake is how often an empty site gains it for at least a second. Where the bound molecule stays that long, every collision is assumed to count, less any that a calculated saddle before that state turns back. Otherwise it's the collisions times the chance of its likeliest reaction that leaves its central atom there. It has a range where a product can fall back or carry that atom off, or where the whole molecule, if it ignored its neighbours, would fill most sites but leaves within a second, as the further step that uses that state up takes a second or no time. Where r²SCAN+rVV10 has a by-product leave within that second, its calculated exit is the further step, and gives no range.", "log10_of_the_precursor's_uptake_on_TiN(100)_over_that_on_Si₃N₄": {"r²SCAN+rVV10": [14.9, "11.8 to 13.5", "9.8 to 11.9"], "rev-vdW-DF2": ["9.7 to 14.7", "7.6 to 11.5", "6.2 to 9.3"], "optB88-vdW": ["10.3 to 13.2", "8.1 to 11.3", "6.6 to 9.5"], "spread": [5.2, 4.2, 3.6]}, "at_250_C": "By r²SCAN+rVV10, on TiN(100) the precursor is taken up by reacting (Ru(chd)(CO)₃ → C₉H₇O₃Ru* + H*, by C–H scission, on the face's metal atoms), at about 10^2 s⁻¹, or at about 10^4 s⁻¹ if the product of another path (Ru(chd)(CO)₃ → Ru(chd)(CO)₂* + CO*), which can fall back, is used up at once. On TiN(100) part of that reaction's way has no calculated top, so the rate may be too high. On TiN(100) that holds only if the H that it loses doesn't return. On Si₃N₄ the precursor is taken up by reacting (Ru(chd)(CO)₃ → Ru(chd)(CO)₂* + CO), at about 10^-9 s⁻¹. Its calculated uptake is at least tenfold faster on TiN(100) by all 3 methods."}, "run_times": {"about": "Measured hours of all the calculations that this pair draws on, most of which other records share. A card is a GPU.", "programs": ["dft", "dft", "PET-MAD-S 1.6.0", "simple-dftd3 1.7"], "r²SCAN+rVV10": {"core_hours": 1191.91, "card_hours": 1.07}, "rev-vdW-DF2": {"core_hours": 82.76}, "optB88-vdW": {"core_hours": 110.89}, "HSE06-D3(BJ)": {"core_hours": 19.63, "card_hours": 0.06}, "ωB97M-V": {"core_hours": 36.39, "card_hours": 0.14}, "searches, and other runs": {"core_hours": 381.81, "card_hours": 0.26}}}